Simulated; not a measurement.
{"formula": "KTl2CeBr6", "space_group": "P2_1/c", "property": "magnetic ground state among collinear orders", "method": {"name": "r²SCAN+U (U = 1 eV on Ce)", "program": "dft", "known_error": "On oxides and halides of Ce and uranium we have tested it on only two measured magnets, which are too few to give its error."}, "notes": ["The moments are spins alone, and a site's is that within a sphere whose radius is about 0.4 of its atom's shortest bond.", "The values with spin–orbit coupling rest on a further run, with no atom moved and the spins started along c. All the others leave it out. A small change in Ce's spin doesn't show that the coupling matters little.", "This is the lowest state found from seven collinear starts.", "The electrons with a U may settle in several states, and this is the lowest that a search found in this cell. The moment on Ce is the spin alone, without the orbital moment, which opposes the spin and is usually larger.", "In our tests on UO₂, CeO₂ and CeF₃, the gap in r²SCAN+U was about 1 to 3 eV too narrow (against the measured gaps in Chen and Kaltsoyannis, J. Phys. Chem. C 126, 11426, 2022; Lukens et al., Chemical Science, 2023; and Itoh et al., Journal of Luminescence, 2009)."], "caution": "Some of these results are doubtful; see the notes after them.", "structure": {"cell": {"a": 7.736, "b": 8.617, "c": 13.235, "beta": 121.77}, "sites": [["K", "2a", 0, 0, 0], ["Tl", "4e", 0.2005, 0.0859, 0.7348], ["Ce", "2d", 0.5, 0, 0.5], ["Br", "4e", 0.1366, 0.1691, 0.4506], ["Br", "4e", 0.2595, 0.7142, 0.4201], ["Br", "4e", 0.4063, 0.0627, 0.2593]], "relaxed_in": "r²SCAN+U (U = 1 eV on Ce)", "starting_structure": "a calculated one from the Alexandria database"}, "values": {"magnetic_order": "ferromagnetic", "kind_of_order_is_decided_in_this_method": false, "net_moment_μB_per_formula_unit": 1.0, "magnetisation_T": 0.031, "site_moments_μB": {"Ce": 1.01}, "with_spin_orbit": {"sizes_of_spin_moments_μB": {"Ce": 1.0}, "net_spin_moment_μB_per_formula_unit": 0.99}, "without_it_on_the_same_k_points": {"sizes_of_spin_moments_μB": {"Ce": 1.01}, "net_spin_moment_μB_per_formula_unit": 1.0}}, "ground_state": {"method": "r²SCAN+U", "program": "dft", "energy_above_hull_meV_per_atom": 22}, "notes_on_the_results": {"notes": ["The magnetic order is undecided, since the lowest states are too close to rank with confidence. One of them has opposed spins and no net moment, and the values are for another. The spins lie 7.7 Å or more apart and hardly couple, so they would be paramagnetic at all but the lowest temperatures."]}}